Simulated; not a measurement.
{"formula": "Ag2Au5Zn4", "space_group": "P-1", "property": "electric field gradients and quadrupole couplings", "method": {"name": "r²SCAN", "program": "dft", "known_error": "These runs use's own PAW data, which differ from the ground state's."}, "notes": ["The gradients are for atoms at rest. Vzz is the tensor's principal value of largest size. A coupling is the size of eQVzz/h, for the isotope's tabulated quadrupole moment Q (Stone, IAEA, INDC(NDS)-0833, 2021). A site's number counts its element's sites in the structure's order.", "Spin–orbit coupling is left out, which can move the gradients at and beside Au. In our tests it moved some heavy elements' by next to nothing, and Bi's in Bi₂Se₃ by over half."], "caution": "Some of these results are doubtful; see the notes after them.", "structure": {"cell": {"a": 4.918, "b": 5.547, "c": 7.346, "alpha": 81.17, "beta": 76.71, "gamma": 79.72}, "sites": [["Ag", "2i", 0.2829, 0.1204, 0.6222], ["Au", "1a", 0, 0, 0], ["Au", "2i", 0.2206, 0.6512, 0.5086], ["Au", "2i", 0.4393, 0.2939, 0.9313], ["Zn", "2i", 0.069, 0.5429, 0.1749], ["Zn", "2i", 0.225, 0.0725, 0.2746]], "relaxed_in": "r²SCAN", "starting_structure": "a calculated one from the Alexandria database"}, "values": {"sites": {"Ag": {"Vzz_1e21_V_per_m2": 3.43, "asymmetry": 0.65}, "Au1": {"Vzz_1e21_V_per_m2": 18.8, "asymmetry": 0.56, "Vzz_axis": "at 68° to its shortest bond (to Zn)", "isotope": "197Au", "quadrupole_coupling_size_MHz": 248, "highest_NQR_line_MHz": 130}, "Au2": {"Vzz_1e21_V_per_m2": -11.9, "asymmetry": 0.98, "isotope": "197Au", "quadrupole_coupling_size_MHz": 157, "highest_NQR_line_MHz": 90.0}, "Au3": {"Vzz_1e21_V_per_m2": 16.2, "asymmetry": 0.77, "Vzz_axis": "at 86° to its shortest bond (to Zn)", "isotope": "197Au", "quadrupole_coupling_size_MHz": 214, "highest_NQR_line_MHz": 117}, "Zn1": {"Vzz_1e21_V_per_m2": 4.48, "asymmetry": 0.65, "isotope": "67Zn", "quadrupole_coupling_size_MHz": 13.2, "highest_NQR_line_MHz": 3.71}, "Zn2": {"Vzz_1e21_V_per_m2": 4.05, "asymmetry": 0.68, "isotope": "67Zn", "quadrupole_coupling_size_MHz": 12.0, "highest_NQR_line_MHz": 3.34}}}, "ground_state": {"method": "r²SCAN", "program": "dft", "energy_above_hull_meV_per_atom": 85, "magnetic_order": "none"}, "notes_on_the_results": {"notes": ["By Löwdin's projections in the DFT code, Au1's d orbitals hold 9.79 electrons, and dxy + dx²−y² − (dxz + dyz)/2 − dz² is −0.06, with z along the axis of Vzz; Au2's d orbitals hold 9.80 electrons, and dxy + dx²−y² − (dxz + dyz)/2 − dz² is +0.02, with z along the axis of Vzz; Au3's d orbitals hold 9.79 electrons, and dxy + dx²−y² − (dxz + dyz)/2 − dz² is −0.05, with z along the axis of Vzz. These counts move charge from anions to cations, so they compare only between sites with like neighbours, and to about 0.03 electron. A positive imbalance makes Vzz more positive, but uneven p orbitals, which aren't counted, often outweigh it.", "The gradient at Au1, Au2 and Au3 is less sure than the known error says. Those of linear gold(I) were 11 to 38% too small, and those of square-planar gold(III) up to 1.9 mm/s off, most of all where the measured one is near zero.", "At Ag, Zn1 and Zn2, a coarser mesh of k-points may change the gradient by up to a quarter, or by 0.04 × 10²¹ V/m² where it is small.", "Where the asymmetry is near 1, Vzz's sign and axis say little."]}, "run_times": {"this_property": ["r²SCAN single point with electric field gradients (11 atoms, 1,040 k-points): 56 s on 16 vCPUs (Intel Xeon).", "r²SCAN single point with electric field gradients on a coarser k-mesh as a check (11 atoms, 486 k-points): 94 s on 4 vCPUs (Intel Xeon).", "r²SCAN single point (11 atoms, 486 k-points): 72 s on 16 vCPUs (Intel Xeon).", "Together these used 40 vCPU-minutes."]}}